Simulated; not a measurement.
{"formula": "SrYAlS4", "space_group": "P2_1/m", "property": "spin–orbit splittings at the band edges", "method": {"name": "r²SCAN with spin–orbit coupling", "program": "dft", "known_error": "In our tests on 11 semiconductors with no atom heavier than tellurium, r²SCAN's split-off energies were typically 5% under the measured ones (in Carrier and Wei, arXiv:cond-mat/0403409), while its gaps are usually too narrow, and its spin splittings have had only one test against measurement (Sakano et al., arXiv:1205.3005)."}, "notes": ["The bands, and so the gap, were made self-consistent with spin–orbit coupling, with no atom moved.", "The crystal has an inversion, which with time reversal keeps every level twofold, so no band's spins are split.", "Coordinates of k are in the reciprocal axes of the conventional cell.", "The remaining notes are on the crystal's structure and ground state.", "The gap in r²SCAN is typically 20 to 30% too narrow, by our tests."], "structure": {"cell": {"a": 6.511, "b": 6.645, "c": 8.015, "beta": 107.18}, "sites": [["Sr", "2e", 0.2481, 0.25, 0.4388], ["Y", "2e", 0.28, 0.25, 0.947], ["Al", "2e", 0.7407, 0.25, 0.8196], ["S", "2e", 0.9403, 0.25, 0.6399], ["S", "2e", 0.9482, 0.25, 0.0919], ["S", "4f", 0.4983, 0.0024, 0.2292]], "relaxed_in": "r²SCAN", "starting_structure": "a calculated one from the Alexandria database"}, "values": {"r²SCAN_gap_without_the_coupling_eV": 2.14, "r²SCAN_gap_with_the_coupling_eV": 2.14, "valence_top_at": "Γ", "conduction_bottom_at": "zone-boundary point k = (0.5, 0, 0)", "valence_spin_splitting_meV": 0, "valence_spin_splitting_coefficient_α_eV_Å": 0, "conduction_spin_splitting_meV": 0, "conduction_spin_splitting_coefficient_α_eV_Å": 0}, "ground_state": {"method": "r²SCAN", "program": "dft", "energy_above_hull_meV_per_atom": 67, "magnetic_order": "none"}, "notes_on_the_results": {"notes": ["Without the coupling, neither edge is a threefold level that lies clear of the other bands, so no split-off energy is given."]}, "run_times": {"this_property": ["r²SCAN+SOC single point with band energies (14 atoms, 30 k-points, with a search for the band edges over many further k-points): 19 s on 16 vCPUs (AMD EPYC)."]}}